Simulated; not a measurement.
{"formula": "Rb2PbZn2S4", "space_group": "C2/m", "property": "relaxed structure and formation energy", "method": {"name": "r²SCAN+rVV10", "program": "dft"}, "notes": ["A learned potential took the relaxation's first steps, and DFT finished it. No distortion of lower symmetry was looked for, except any that an order of spins or orbitals brings, so the crystal may be unstable against one.", "The values with spin–orbit coupling rest on a further run, with no atom moved. All the others leave it out. In our tests on four compounds of Pb, formation energies lay 0.12 eV per atom below measured enthalpies on average without the coupling, and 0.03 below with it.", "The hull is built from a list of measured and predicted phases of these elements, in the same method. Most of those were relaxed by a learned potential and then loosely by DFT, which in a few left the potential's cell as it was.", "Without spin–orbit coupling, which lowers free atoms of Tl, Pb, Bi and Po, the cohesive energy is too high.", "A label such as S1 counts that element's sites, in the structure's order.", "The formation energy is relative to bcc Rb, fcc Pb, hcp Zn and orthorhombic S₈.", "Our list of phases has no other structure of this formula, so none was compared.", "Without spin–orbit coupling, the gap in r²SCAN+rVV10 of a compound of Pb, Bi or Po can be far wider than the real one, as it is in PbTe and Bi₂Te₃.", "With spin–orbit coupling a gap in r²SCAN+rVV10 is usually too narrow, so it needn't be nearer the real one than the gap without."], "structure": {"cell": {"a": 15.7, "b": 4.018, "c": 7.823, "beta": 110.72}, "sites": [["Rb", "4i", 0.127, 0, 0.5342], ["Pb", "2a", 0, 0, 0], ["Zn", "4i", 0.3272, 0, 0.0263], ["S", "4i", 0.2087, 0, 0.1603], ["S", "4i", 0.4687, 0, 0.243]], "relaxed_in": "r²SCAN+rVV10", "before_relaxation": {"source": "a calculated one from the Alexandria database", "space_group": "C2/m", "cell": {"a": 15.948, "b": 4.084, "c": 7.976, "beta": 110.74}, "sites": [["Rb", "4i", 0.1261, 0, 0.5374], ["Pb", "2a", 0, 0, 0], ["Zn", "4i", 0.3273, 0, 0.027], ["S", "4i", 0.2083, 0, 0.1573], ["S", "4i", 0.4688, 0, 0.2403]]}}, "values": {"formation_energy_eV_per_atom": -1.055, "energy_above_hull_meV_per_atom": 25, "cohesive_energy_eV_per_atom": 3.33, "band_gap_eV": 1.84, "gap_is_direct": false, "least_direct_gap_eV": 2.07, "density_g_per_cm3": 4.58, "volume_Å3_per_atom": 25.65, "magnetic_order": "none", "formation_energy_with_spin_orbit_eV_per_atom": -1.028, "band_gap_with_spin_orbit_eV": 1.64, "least_direct_gap_with_spin_orbit_eV": 1.87, "dimensions_of_bonding": 3, "is_polar": false, "nearest_neighbours_Å": {"Zn–S": 2.27, "Pb–S": 2.92, "Rb–S": 3.34}, "neighbours": {"Rb": "7 S at 3.34 to 3.59 Å", "Pb": "6 S (4 at 2.92 and 2 at 3.07 Å) [PbS₆ octahedron, angles 82 to 98°]", "Zn": "4 S (1 at 2.27, 2 at 2.43 and 1 at 2.44 Å) [ZnS₄ tetrahedron, angles 102 to 114°]", "S1": "3 Zn (2 at 2.43 and 1 at 2.44 Å), 1 Pb at 3.07 Å and 3 Rb (2 at 3.47 and 1 at 3.59 Å)", "S2": "1 Zn at 2.27 Å, 2 Pb at 2.92 Å and 4 Rb (2 at 3.34 and 2 at 3.38 Å)"}, "shortest_distances_of_other_pairs_Å": {"Zn–Zn": 3.06, "Pb–Zn": 3.44, "Rb–Zn": 3.82, "Rb–Rb": 3.83, "Rb–Pb": 3.94}, "lowest_mixture_of_other_formulas": [{"formula": "Rb2Zn3S4", "space_group": "Ibam", "share_of_atoms": 0.5, "formation_energy_eV_per_atom": -1.162, "structure_is_from": "the Materials Project"}, {"formula": "Rb2ZnS2", "space_group": "Ibam", "share_of_atoms": 0.278, "formation_energy_eV_per_atom": -1.263, "structure_is_by_analogy": true}, {"formula": "PbS", "space_group": "Fm-3m", "share_of_atoms": 0.222, "formation_energy_eV_per_atom": -0.671, "structure_is_from": "the Materials Project"}], "energy_above_that_mixture_meV_per_atom": 25}, "notes_on_the_results": {"notes": ["Through its 6 S, Pb shares edges with 2 Pb and 4 Zn, and corners with 2 Zn. Through its 4 S, Zn shares edges with 2 Pb and 2 Zn, and corners with 1 Pb and 2 Zn (Zn–S–Zn 112°). That count leaves out Rb.", "No moments survive from a start with parallel spins.", "The band gap is indirect, from a point near k = (1, 0.17, −0.49) to the zone-boundary point k = (0, 0, 0.5). The least direct gap lies at a point near k = (0, 0.1, 0.5). Here k is in the reciprocal axes of the conventional cell."], "on_the_method": {"known_error": "On compounds with a large volume per atom in our tests, it missed measured formation enthalpies by 0.06 eV per atom and volumes by 1.7% on average. Its competing phases and elements may have used any of our builds. Put on one zero, their energies agreed within 0.13 meV per atom in nine of ten, but about one magnetic run in fifty ended in another state."}}, "run_times": {"relaxation_and_ground_state": ["The learned potential PET-MAD, first guess at the structure, which DFT may not use (9 atoms): 7 s on 4 vCPUs (AMD EPYC).", "r²SCAN+rVV10 single point, 2 runs (9 atoms): 8 s (24 k-points) and 21 s (48 k-points, spin-polarised) on 4 vCPUs (Intel Xeon).", "r²SCAN+rVV10 single point (9 atoms, 200 k-points): 14 s on 16 vCPUs (Intel Xeon).", "r²SCAN+rVV10 relaxation (9 atoms, 48 k-points, 5 steps): 14 s on 16 vCPUs (Intel Xeon).", "r²SCAN+rVV10 single point with band energies (9 atoms, 48 k-points, bands at 93 k-points): 9 s on 16 vCPUs (Intel Xeon).", "r²SCAN+rVV10 single point with band energies, 2 runs (9 atoms, 48 k-points): 12 s (bands at 15 k-points) and 15 s (bands at 30 k-points) on 4 vCPUs (Intel Xeon).", "r²SCAN+rVV10+SOC single point with band energies, 2 runs (9 atoms, 24 k-points): 4 s (bands at 13 k-points) and 10 s (with a search for the band edges over many further k-points) on 16 vCPUs (Intel Xeon).", "Together these used 18 vCPU-minutes."]}}